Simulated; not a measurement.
{"formula": "NaNbSe2", "space_group": "P6_3/mmc", "property": "electric field gradients and quadrupole couplings", "method": {"name": "r²SCAN", "program": "dft", "known_error": "In our tests on 74 crystals, 83 quadrupole couplings of various elements lay typically 10% from the measured ones, and within 25% four times in five, though small ones can be far off."}, "notes": ["The gradients are for atoms at rest. Vzz is the tensor's principal value of largest size. A coupling is the size of eQVzz/h, for the isotope's tabulated quadrupole moment Q (Stone, IAEA, INDC(NDS)-0833, 2021)."], "values": {"sites": {"Na": {"Vzz_1e21_V_per_m2": -0.74, "asymmetry": 0.0, "Vzz_axis": "along c", "isotope": "23Na", "quadrupole_coupling_size_MHz": 1.86, "highest_NQR_line_MHz": 0.928}, "Nb": {"Vzz_1e21_V_per_m2": -3.99, "asymmetry": 0.0, "isotope": "93Nb", "quadrupole_coupling_size_MHz": 30.9, "highest_NQR_line_MHz": 5.15}, "Se": {"Vzz_1e21_V_per_m2": -2.83, "asymmetry": 0.0}}}, "structure": {"cell": {"a": 3.565, "c": 14.838}, "sites": [["Na", "2a", 0, 0, 0], ["Nb", "2b", 0, 0, 0.25], ["Se", "4f", "1/3", "2/3", 0.1395]], "relaxed_in": "r²SCAN", "starting_structure": "a calculated one from the Materials Project"}, "ground_state": {"method": "r²SCAN", "program": "dft", "energy_above_hull_meV_per_atom": 0, "magnetic_order": "none"}, "notes_on_the_results": {"notes": ["The remaining notes are on the crystal's structure and ground state.", "At its size, the gap in r²SCAN is typically 20 to 40% too narrow, by our tests, and can be under half the real one."]}, "run_times": {"this_property": ["r²SCAN single point with electric field gradients (8 atoms, 363 k-points): 8 s on 4 vCPUs (AMD EPYC)."]}}